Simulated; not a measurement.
{"formula": "K4Sm3BiS8", "space_group": "R-3m", "property": "band gap", "method": {"name": "HSE06, without phonons or spin–orbit coupling, but for the values that name the coupling", "program": "Our DFT code (and our DFT code for the ground state's spin–orbit coupling)", "known_error": "In our tests on six semiconductors with 4f electrons in the core, HSE06's gap was narrower than the measured one, mostly an edge of absorption, by 0.35 eV on average and by up to 0.6."}, "notes": ["Whether the gap is direct is left open, since the calculated cell is nearly 4 copies of a smaller one, whose bands it folds together.", "Real 4f levels can lie within the gap, and absorb light below it.", "The remaining notes are on the crystal's structure and ground state.", "Sm is calculated as trivalent, with its 4f electrons held in the core, so their moment and levels are left out. Its PAW file is pslibrary's, regenerated with an added f projector that was set by agreement with VASP.", "Sm's empty 4f level may really lie below the conduction band, and narrow the gap."], "values": {"band_gap_eV": 3.13, "gap_type": null, "least_direct_gap_eV": null, "band_gap_with_spin_orbit_eV": 3.04}, "structure": {"cell": {"a": 8.227, "c": 21.835}, "sites": [["K", "3a", 0, 0, 0], ["K", "9e", 0.5, 0, 0], ["Sm", "9d", 0.5, 0, 0.5], ["Bi", "3b", 0, 0, 0.5], ["S", "6c", 0, 0, 0.2361], ["S", "18h", 0.1655, 0.8345, 0.0967]], "relaxed_in": "r²SCAN+rVV10", "starting_structure": "a calculated one from the Alexandria database"}, "ground_state": {"method": "r²SCAN+rVV10", "program": "Our DFT code, and our DFT code for spin–orbit coupling", "energy_above_hull_meV_per_atom": 0, "band_gap_eV": 2.65, "band_gap_with_spin_orbit_eV": 2.56, "magnetic_order_without_4f_moments": "none"}, "notes_on_the_results": {"notes": ["The gap with spin–orbit coupling is HSE06's, less the 0.09 eV that the coupling takes from the gap in r²SCAN+rVV10 on this structure. That is only an estimate. HSE06 itself wasn't run with the coupling, which the build that ran it can't add with 4f electrons in the core.", "The remaining notes are on the crystal's structure and ground state.", "The earlier builds can't add it with PAW files that hold 4f electrons in the core. The two runs' gaps are 2.56 eV with the coupling and 2.65 eV without it, and the gap that is given adds that change to the ground state's own."]}, "run_times": {"this_property": ["Our DFT code, HSE06 single point with band energies (16 atoms, 3×3×3 k-mesh, bands at 4 k-points): 2.3 min on 16 vCPUs (Intel Xeon)."]}}